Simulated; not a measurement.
{"formula": "Cs3Bi", "space_group": "Fm-3m", "property": "spin–orbit splittings at the band edges", "method": {"name": "r²SCAN with spin–orbit coupling", "program": "dft", "known_error": "In our tests on 11 semiconductors with no atom heavier than tellurium, r²SCAN's split-off energies were typically 5% under the measured ones (in Carrier and Wei, arXiv:cond-mat/0403409), while its gaps are usually too narrow, and its spin splittings have had only one test against measurement (Sakano et al., arXiv:1205.3005)."}, "notes": ["The bands, and so the gap, were made self-consistent with spin–orbit coupling, with no atom moved.", "The crystal has an inversion, which with time reversal keeps every level twofold, so no band's spins are split.", "The remaining notes are on the crystal's structure and ground state.", "Without spin–orbit coupling, the gap in r²SCAN+rVV10 of a compound of Pb, Bi or Po can be far wider than the real one, as it is in PbTe and Bi₂Te₃.", "With spin–orbit coupling a gap in r²SCAN+rVV10 is usually too narrow, so it needn't be nearer the real one than the gap without."], "caution": "The crystal's structure or ground state is in some doubt; see the notes after the results.", "structure": {"cell": {"a": 9.218}, "sites": [["Cs", "4a", 0, 0, 0], ["Cs", "8c", 0.25, 0.25, 0.25], ["Bi", "4b", 0.5, 0.5, 0.5]], "relaxed_in": "r²SCAN+rVV10", "starting_structure": "a calculated one from the Materials Project"}, "values": {"r²SCAN_gap_without_the_coupling_eV": 0.96, "r²SCAN_gap_with_the_coupling_eV": 0.59, "valence_top_at": "X", "conduction_bottom_at": "Γ", "valence_spin_splitting_meV": 0, "valence_spin_splitting_coefficient_α_eV_Å": 0, "conduction_spin_splitting_meV": 0, "conduction_spin_splitting_coefficient_α_eV_Å": 0}, "measured": ["Measured: band gap 0.55 eV (β)."], "ground_state": {"method": "r²SCAN+rVV10", "program": "dft", "energy_above_hull_meV_per_atom": 0, "magnetic_order": "none"}, "notes_on_the_results": {"notes": ["Without the coupling, the valence edge at X has three levels within 824 meV. With it, the second pair of levels there lies 510 meV lower than the first, and the third 1.68 eV lower. The closest fit to one threefold level has a split-off energy of 1.23 eV. That doesn't count as a value, since levels so far apart may be unrelated, and fit by chance.", "Without the coupling, the conduction edge isn't a threefold level that lies clear of the other bands, so it gets no split-off energy.", "The remaining notes are on the crystal's structure and ground state.", "Learned potentials relaxed some other structures of this formula and put them higher, and DFT didn't calculate them, so one may still be lower."]}, "run_times": {"this_property": ["r²SCAN single point, 2 runs (4 atoms): 3 s (6×6×6 k-mesh) and 9 s (4×4×4 k-mesh) on 4 vCPUs.", "r²SCAN single point with band energies, 2 runs (4 atoms, 5×5×5 k-mesh): 4 s (bands at 5 k-points) and 5 s (bands at 29 k-points) on 4 vCPUs (Intel Xeon 6975P-C).", "r²SCAN+SOC single point with band energies (4 atoms, 4×4×4 k-mesh, with a search for the band edges over many further k-points): 6 s on 16 vCPUs (AMD EPYC).", "Together these used 3.0 vCPU-minutes."]}}